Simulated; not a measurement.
{"formula": "Cs7Au5O2", "space_group": "Immm", "property": "lattice thermal conductivity", "of": {"temperature_K": 600}, "method": {"name": "the phonons' Boltzmann equation with three-phonon, four-phonon and isotope scattering, and wave-like tunnelling between branches, on forces from r²SCAN", "program": "The DFT code, phono3py 4.13 and FourPhonon 1.3, with our own scripts for the force constants", "known_error": "In our tests near 300 K, some in PBEsol, crystals that were too anharmonic for this method or had imaginary modes came out at 0.3 to 4 times the measured value."}, "notes": ["An element's sites are numbered in the order in which the structure lists them.", "Wavevectors q are in the reciprocal axes of the conventional cell.", "The values leave out spin–orbit coupling.", "The remaining notes are on the crystal's structure and ground state.", "In an intermetallic compound, boride, carbide or silicide of a transition metal, the gap in r²SCAN can be too wide as well as too narrow.", "With spin–orbit coupling a gap in r²SCAN is usually too narrow, so it needn't be nearer the real one than the gap without."], "caution": "Some of these results are doubtful; see the notes after them.", "structure": {"cell": {"a": 6.03, "b": 9.663, "c": 17.235}, "sites": [["Cs", "2a", 0, 0, 0], ["Cs", "4h", 0, 0.2093, 0.5], ["Cs", "8l", 0, 0.2801, 0.1687], ["Au", "2d", 0.5, 0, 0.5], ["Au", "4i", 0, 0, 0.3133], ["Au", "4j", 0.5, 0, 0.1467], ["O", "4g", 0, 0.2918, 0]], "relaxed_in": "r²SCAN", "starting_structure": "a measured one from the Crystallography Open Database"}, "values": {"conductivity_W_per_m_K": null}, "ground_state": {"method": "r²SCAN", "program": "dft", "energy_above_hull_meV_per_atom": 0, "magnetic_order": "none"}, "notes_on_the_results": {"notes": ["The conductivity isn't settled, since in displacements as large as thermal motion's at 600 K the cubic forces are 42.7% of the harmonic ones, and we trust force constants of the lattice at rest only up to 30%. The fitted force constants give no imaginary phonon.", "Its phonons' widths are on average 28.6% of their frequencies, counting none as over 100%, where we trust this perturbation theory only up to 8%. Without four-phonon scattering, whose calculated rates are unsure once they are so high, the mean width would be 14.9%. The solution itself came to 0.17 W/(m K), as a mean over directions. That and the figures below may be far off, and count as no values. In our tests, crystals that were too anharmonic mostly came out at 0.4 to 0.9 times their measured conductivities, but CuI at 4 times. The force constants were fitted to the forces in 100 randomly displaced supercells, with Born charges found by perturbation theory with r²SCAN.", "By direction, the solution came to 0.13 W/(m K) along a, 0.24 along b and 0.12 along c.", "The heat capacity is 1.14 MJ/(m³ K). In displacements as large as classical thermal motion's, the cubic forces are 43% of the harmonic ones. The strongest bonds set that figure, which says little of a loosely held atom. Over all the modes, most of which carry little heat, the phonons' widths are on average 28.6% of their frequencies, and would be 14.9% without four-phonon scattering. Four-phonon collisions make 34% of the scattering of those that carry the heat.", "Half of the heat is carried by phonons below 50 cm⁻¹, and nine tenths below 520, in a spectrum that reaches 562 and whose widest gap runs from 282 to 503. Half is carried by free paths of over 0.50 nm, in modes that hold 4.8% of the heat capacity. Half is carried by phonons that are faster than 1.0 km/s, and half by those that live longer than 0.55 ps. These medians follow whichever modes still carry the heat, so more scattering can raise them. Those figures are of the mean over directions. In the worst one, half of the heat is carried by modes that hold 0.50% of the heat capacity, and the carriers' velocities have a median component that way of 0.68 km/s, and their lifetimes a median of 0.96 ps. In the best, those are 1.8%, 1.0 km/s and 0.53 ps.", "By frequency, in steps of 100 cm⁻¹ from zero, the shares of the heat are 68, 9, 7, 0, 0 and 16%. By branch, counted from the lowest at each wavevector, the first 6 carry 9, 15, 7, 2, 1 and 3%, and the other 36 together 63%.", "These are the 8 modes with the largest shares of the heat on this mesh of 462 wavevectors, each with its number of equivalent wavevectors, its frequency, speed and lifetime, and their joint share: branch 2 at q = (0, 1/7, 0), ×2, 6 cm⁻¹, 1.2 km/s, 11 ps, 1.5%; branch 3 at q = (0, 1/7, 0), ×2, 12 cm⁻¹, 2.1 km/s, 3.5 ps, 1.5%; branch 2 at q = (1/11, 1/7, 0), ×4, 10 cm⁻¹, 1.2 km/s, 5.6 ps, 1.4%; branch 2 at q = (0, 1/7, 1/3), ×4, 9 cm⁻¹, 0.96 km/s, 7.3 ps, 1.4%; branch 2 at q = (0, 0, 1/3), ×2, 8 cm⁻¹, 1.2 km/s, 7.2 ps, 1.4%; branch 3 at q = (1/11, 1/7, 0), ×4, 14 cm⁻¹, 1.8 km/s, 2.4 ps, 1.3%; branch 3 at q = (1/11, 0, 0), ×2, 10 cm⁻¹, 1.9 km/s, 4.0 ps, 1.3%; branch 2 at q = (1/11, 0, 0), ×2, 5 cm⁻¹, 0.97 km/s, 13 ps, 1.2%. The modes nearest Γ also stand for the longer waves that the mesh misses, so their shares, and those of the lowest frequencies, depend on the mesh. The four-phonon rates are sampled at random, so the lifetime and share of a mode that is scattered mostly that way can be far off.", "It would be 31% higher without four-phonon scattering, the same with one isotope of each element, and 1% lower by relaxation times, which treat every collision as resisting the flow. Tunnelling between modes gives 62% of it, or 0.10 W/(m K), which is left out of the shares of the heat above. Our own correction for the longest sound waves, which phono3py's mesh samples poorly, gives 3% of the conductivity. In grains of 100 nm, whose walls scatter every phonon, it is 0.16 W/(m K), or 94% as much. That includes 0.10 W/(m K) of tunnelling, which was calculated again with the walls' scattering added to the modes' widths. Of the heat in those grains, tunnelling aside, half is carried below 51 cm⁻¹ and nine tenths below 520, and the lowest three branches carry 30%. With tunnelling, the conductivity within such a grain is 0.13 W/(m K) along a, 0.24 along b and 0.11 along c. Tunnelling isn't calculated again for the mean values without four-phonon scattering and with one isotope of each element, but is held at 0.10 W/(m K).", "By the fitted force constants, the lowest optical mode at Γ is 18 cm⁻¹, moving the atoms mostly along a, with 79% of its kinetic energy on Au (56% on Au3 and 22% on Au2) and 21% on Cs (14% on Cs3); and the lowest mode of the waves that double the cell, at the zone-boundary point q = (0, 0, 1), is 11 cm⁻¹, moving the atoms mostly along a, with 71% of its kinetic energy on Au (52% on Au3 and 12% on Au2) and 28% on Cs (12% on Cs1). Under 40 cm⁻¹ the fit can be off by tens of cm⁻¹, and can hide a weak instability. A mode can be low because its atoms are heavy, so these shares needn't show which atom is held most loosely.", "At 600 K its phonons are strongly damped. Heat then also shifts their frequencies, which is left out, and can change the value by a third or more.", "A separate calculation of its harmonic spectrum, by frozen waves, found no imaginary mode at its own wavevectors."]}, "run_times": {"this_property": ["Drawing of randomly displaced supercells: 2 s on 4 vCPUs (AMD EPYC).", "r²SCAN single point, 100 runs: from 12 s (42 atoms, 6 k-points) to 70 s (70 atoms, 12 k-points) on 16 vCPUs (AMD EPYC), summing to 39 min.", "r²SCAN single point, 4 runs (42 atoms): from 25 s (3 k-points) to 33 s (4 k-points) on 4 vCPUs (AMD EPYC), summing to 1.9 min.", "r²SCAN DFPT permittivity and Born charges with their ground state (14 atoms, 48 k-points, further k-points of its own for the field's response): 59 s on 16 vCPUs (AMD EPYC).", "phono3py and FourPhonon, phonon Boltzmann transport with three-phonon scattering and randomly sampled four-phonon processes, after a fit of force constants to given forces (14 atoms, 462 three-phonon q-points): 2.7 min on 16 vCPUs (AMD EPYC).", "Together these used 11 vCPU-hours."]}}